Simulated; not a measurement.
{"formula": "Sr2Ni5Cu5", "space_group": "Pmmm", "property": "relaxed structure and formation energy", "method": {"name": "r²SCAN", "program": "dft", "known_error": "On magnetic metals in our tests, it missed measured formation enthalpies by 0.08 eV per atom and volumes by 2% on average. Its competing phases and elements may have used any of our builds. Put on one zero, their energies agreed within 0.13 meV per atom in nine of ten, but about one magnetic run in fifty ended in another state."}, "notes": ["A learned potential took the relaxation's first steps, and DFT finished it. No distortion of lower symmetry was looked for, except any that an order of spins or orbitals brings, so the crystal may be unstable against one.", "The hull is built from a list of measured and predicted phases of these elements, in the same method. Most of those were relaxed by a learned potential and then loosely by DFT, which in a few left the potential's cell as it was.", "In our tests the cohesive energies of 22 transition metals missed by 0.4 eV per atom on average, and a compound carries its elements' errors in proportion.", "The states at the Fermi level are averaged over about 0.1 eV.", "A label such as Sr1 counts that element's sites, in the structure's order.", "The formation energy is relative to fcc Sr (ferromagnetic in r²SCAN, unlike the real metal; the moments lower that metal by about 8 meV per Sr atom), ferromagnetic fcc Ni and fcc Cu.", "Our list of phases has no other structure of this formula, so none was compared."], "caution": "Some of these results are doubtful; see the notes after them.", "values": {"formation_energy_eV_per_atom": -0.027, "energy_above_hull_meV_per_atom": 13, "cohesive_energy_eV_per_atom": 3.89, "band_gap_eV": 0.0, "states_at_fermi_level_per_eV_per_atom": 0.47, "unenhanced_sommerfeld_coefficient_mJ_per_K2_per_mol_of_atoms": 1.11, "density_g_per_cm3": 7.41, "volume_Å3_per_atom": 14.69, "magnetic_order": "antiferromagnetic", "kind_of_order_is_decided_in_this_method": false, "net_moment_μB_per_formula_unit": 0.0, "dimensions_of_bonding": 3, "is_polar": false, "nearest_neighbours_Å": {"Ni–Cu": 2.44, "Cu–Cu": 2.5, "Sr–Cu": 2.89}, "neighbours": {"Sr1": "10 Cu (2 at 2.94, 4 at 2.96 and 4 at 3.20 Å) and 8 Ni at 3.24 Å", "Sr2": "6 Cu (2 at 2.89 and 4 at 2.93 Å) and 12 Ni at 3.20 Å", "Ni1": "4 Cu at 2.47 Å, 4 Ni at 2.52 Å and 4 Sr at 3.20 Å [icosahedron]", "Ni2": "5 Cu (4 at 2.44 and 1 at 2.57 Å), 3 Ni (2 at 2.52 and 1 at 2.53 Å) and 4 Sr (2 at 3.20 and 2 at 3.24 Å) [icosahedron]", "Cu1": "4 Cu at 2.50 Å, 4 Ni at 2.57 Å and 4 Sr at 3.20 Å [icosahedron]", "Cu2": "6 Ni (4 at 2.44 and 2 at 2.47 Å), 3 Cu (2 at 2.89 and 1 at 2.97 Å) and 3 Sr (2 at 2.93 and 1 at 2.94 Å)", "Cu3": "4 Ni at 2.44 Å, 5 Cu (2 at 2.50, 2 at 2.89 and 1 at 3.08 Å) and 3 Sr (1 at 2.89 and 2 at 2.96 Å)"}, "shortest_distances_of_other_pairs_Å": {"Sr–Sr": 3.94}, "lowest_mixture_of_other_formulas": [{"formula": "SrNiCu12", "space_group": "Fm-3c", "share_of_atoms": 0.486, "formation_energy_eV_per_atom": -0.049, "structure_is_by_analogy": true}, {"formula": "Sr2Ni3", "space_group": "P-3m1", "share_of_atoms": 0.33, "formation_energy_eV_per_atom": -0.048, "structure_is_from": "OQMD"}, {"formula": "Ni", "share_of_atoms": 0.184}], "energy_above_that_mixture_meV_per_atom": 13}, "structure": {"cell": {"a": 3.939, "b": 5.053, "c": 8.856}, "sites": [["Sr", "1a", 0, 0, 0], ["Sr", "1g", 0, 0.5, 0.5], ["Ni", "1d", 0.5, 0, 0.5], ["Ni", "4v", 0.5, 0.2507, 0.2534], ["Cu", "1f", 0.5, 0.5, 0], ["Cu", "2q", 0, 0, 0.3325], ["Cu", "2r", 0, 0.5, 0.1737]], "relaxed_in": "r²SCAN", "before_relaxation": {"source": "a calculated one from the Alexandria database", "space_group": "Pmmm", "cell": {"a": 3.985, "b": 5.122, "c": 8.943}, "sites": [["Sr", "1a", 0, 0, 0], ["Sr", "1g", 0, 0.5, 0.5], ["Ni", "1d", 0.5, 0, 0.5], ["Ni", "4v", 0.5, 0.2506, 0.2529], ["Cu", "1f", 0.5, 0.5, 0], ["Cu", "2q", 0, 0, 0.3326], ["Cu", "2r", 0, 0.5, 0.1737]]}}, "notes_on_the_results": {"notes": ["The relaxed crystal is itself among the listed phases, one from Alexandria.", "The magnetic order is undecided, since the lowest states are too close to rank with confidence. DFT often gives a metal weak moments that the real one lacks, so this one's may not be real."]}, "run_times": {"relaxation_and_ground_state": ["The learned potential PET-OMat, first guess at the structure, which DFT may not use (12 atoms): 9 s on 4 vCPUs (AMD EPYC).", "r²SCAN single point, 9 runs (12 atoms): from 13 s (180 k-points, light settings) to 59 s (180 k-points, spin-polarised, light settings) on 4 vCPUs (AMD EPYC), summing to 5.0 min.", "r²SCAN single point, 21 runs: from 12 s (12 atoms, 180 k-points, spin-polarised, light settings) to 66 s (24 atoms, 280 k-points, spin-polarised) on 16 vCPUs (AMD EPYC), summing to 10 min.", "r²SCAN relaxation (12 atoms, 210 k-points, spin-polarised, 5 steps): 25 s on 16 vCPUs (AMD EPYC).", "r²SCAN single point with band energies (24 atoms, 280 k-points, bands at 124 k-points, spin-polarised): 2.2 min on 16 vCPUs (AMD EPYC).", "Together these used 3.7 vCPU-hours."]}}